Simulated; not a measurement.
{"step": "Al(C2H5)F* → Al(C2H5)* + F*", "face": "NiAl(110)", "about": "Part of a network of reactions for the thermal atomic layer deposition of NiAl on itself. The slab was cut from the crystal at rev-vdW-DF2's lattice (a = 2.881 Å), and is 6.2 Å thick, with its lowest 50% of atoms held and Al and Ni outermost. In rev-vdW-DF2 it had the lowest surface energy of 8 endings of 5 low-index faces that aren't polar, each in its smallest cell, at chemical potentials midway between those of the film's equilibria with its two neighbouring solids. In rev-vdW-DF2's tests of this slab with Cl, CO and an adatom, a finer k-mesh than the energies' moved an energy of adsorption by up to 0.02 eV (1.2%), a wider cell (where the site was the same) by 0.01 eV (1.1%), and more held layers by 0.04 eV (2.9%), where the percentages are of those energies' mean size.", "method": "Plane-wave PAW DFT in our DFT code. rev-vdW-DF2 made the structures and vibrations, from starts that learned potentials proposed, and r²SCAN+rVV10, optB88-vdW and RPBE are single points on those structures. optB88-vdW is close kin to rev-vdW-DF2, so their agreement shows little, and RPBE has no dispersion, so it binds large fragments too weakly. A star marks what is adsorbed. Each fragment is alone in its cell on a clean face, where a film that grows is crowded and rough. Energies are electronic, with no zero-point energy unless they say so. The slab is Al32Ni32, with its lowest 32 atoms held, in a cell of 0.94 nm² by 25 Å, with a dipole correction. Its k-mesh is 2×2 shifted for structures and 3×3 for energies, which are extrapolated from a Gaussian smearing of 0.2 eV. Each energy had a search for lower electronic states. rev-vdW-DF2's also tested for a magnet, and the other methods have spin only where it found one. Wavenumbers are with the slab held still, so by the reduced mass the stretch of a bond to one of its atoms is too low, by up to about half where that atom is much the lighter. Reactants and products are each at their lowest found, and apart, from runs that aren't among those timed here. Atoms count as bonded within 1.22 times the sum of their covalent radii plus 0.1 Å, and hollows of different stacking aren't told apart.", "search": "The learned potential PET-MAD began 18 scans and 40 guesses with the bonds half made, and refined the lowest, which it also tried at 24 other places. Another learned potential climbed from 32 copies of the lowest tops. DFT tried 4 of the lowest paths, and a lower one may exist. Moves between sites and conformers are taken to be faster than the step. One calculator jumped between all these structures, which is the likely cause of any warning on its trajectory's energy.", "known_errors": ["Against 15 barriers of small molecules on Ru, Rh, Ir and NiAl, derived from measurements (three are those of functionals that match molecular beams, one of them RPBE), the mean absolute error was 0.41 eV (46% of the mean size) in rev-vdW-DF2, 0.50 (55%) in r²SCAN+rVV10, 0.35 (39%) in optB88-vdW and 0.16 (18%) in RPBE. On average rev-vdW-DF2 put the 7 from the gas 0.56 eV (77%) too low, the 5 splittings on the surface 0.29 eV (31%) too low and the 3 recombinations 0.28 eV (22%) too high. In rev-vdW-DF2, 29 differences between them of over 0.2 eV (0.87 on average) were 58% off, and 86% had the right sign. So rev-vdW-DF2 missed our pass mark (0.2 eV and 25%, with differences under 50% off and 85% right in sign). RPBE met it. Trends between faces are barely tested. No measured case had a halogen, a precursor or a large ligand, or was on Mo or a silicide.", "In all 26 whole reactions that were checked against tabulated enthalpies (of metal halides, carbonyls and RuO₄), all four methods put the way from the gaseous precursor to the film too far uphill, by a mean 1.6 to 1.9 eV a molecule (47% to 57% of the mean size). Their spread doesn't show this error, and how it's shared among the steps is unknown.", "A random 162 steps were searched again on PET-MAD alone, about three times as hard and from another seed. In rev-vdW-DF2 its top was over 0.1 eV lower (about 14% of a typical barrier) in 24, and that much higher in 11. Only 10 of the lower ones were converged saddles that lead to the products, and those were at most 0.5 eV lower.", "As a test of the program alone, VASP made r²SCAN+rVV10 single points on the same structures for 1099 steps of smaller fragments without spin. Its barriers differed from our DFT code's by a mean 0.004 eV (0.6% of their mean size), and by at most 0.03."], "outcome": "The top is a saddle that was converged on DFT's forces, with a negative curvature along its mode. DFT relaxations from its two sides gave the structures before and after it. Those could stop at 0.05 eV/Å, so either may be a shelf and no true minimum.", "top_above_the_reactants_eV": {"rev-vdW-DF2": 0.72, "r²SCAN+rVV10": 0.84, "optB88-vdW": 0.7, "RPBE": 0.61, "range": "0.23 eV, 32% of their mean size (0.14 eV without RPBE)"}, "reaction_energy_eV": {"rev-vdW-DF2": 0.81, "r²SCAN+rVV10": 0.9, "optB88-vdW": 0.8, "RPBE": 0.66, "range": "0.24 eV, 30% of their mean size (0.10 eV without RPBE)", "signs": "agree"}, "rates": {"about": "By transition-state theory, at kT/h over the highest in free energy of the top and the two sides, with no tunnelling, diffusion or count of equivalent paths. Where two fragments meet, a constant is per site, and is to be multiplied by both coverages. The adsorbate's atoms vibrate harmonically on a rigid slab, with imaginary modes and those under 50 cm⁻¹ raised to that, which understates the entropy of what is loosely bound.", "°C": [200, 300, 400], "forward": {"rev-vdW-DF2_zero_point_change_to_the_top_eV": -0.02, "rev-vdW-DF2_prefactor_over_the_top_at_300_°C_per_s": "9.6e+12", "log10_rate_constant_per_s": {"rev-vdW-DF2": [5.2, 6.8, 7.8], "r²SCAN+rVV10": [4.2, 5.7, 6.8], "optB88-vdW": [5.3, 6.8, 7.9], "RPBE": [6.6, 7.7, 8.5], "range": [2.4, 2.0, 1.7], "range_without_RPBE": [1.1, 1.1, 1.1]}}, "backward": {"rev-vdW-DF2_zero_point_change_to_the_top_eV": 0.0, "rev-vdW-DF2_prefactor_over_the_top_at_300_°C_per_s": "1.9e+12", "log10_rate_constant_per_s": {"rev-vdW-DF2": [13.0, 13.1, 13.0], "r²SCAN+rVV10": [12.9, 12.8, 12.8], "optB88-vdW": [13.0, 13.1, 13.1], "RPBE": [12.8, 12.7, 12.7], "range": [0.2, 0.4, 0.4], "range_without_RPBE": [0.1, 0.3, 0.3]}}}, "in_rev-vdW-DF2": {"apart": {"Al(C2H5)F*": "Al to 2 Al and 2 Ni; F to 1 Al", "Al(C2H5)*": "Al to 2 Al and 2 Ni", "F*": "F to 1 Al"}, "along_the_path": {"before": {"eV_against_the_top_on_the_structures_mesh": -0.72, "parting_Al1–F9_Å": 1.82, "bonded": "Al to 2 Al and 2 Ni; F to 1 Al"}, "top": {"eV_against_the_top_on_the_structures_mesh": 0.0, "parting_Al1–F9_Å": 2.77, "bonded": "Al to 2 Al and 2 Ni; F to 1 Al"}, "after": {"eV_against_the_top_on_the_structures_mesh": -0.01, "parting_Al1–F9_Å": 3.3, "bonded": "Al to 2 Al and 2 Ni; F to 1 Al"}}, "at_the_top": {"bonds_to_the_slab_Å": {"Al1–Ni(s)": [2.31, 2.51], "Al1–Al(s)": [2.8, 2.91], "F9–Al(s)": [1.74]}, "own_bonds_Å": {"Al1–C2": 1.96, "C2–H3": 1.1, "C2–H4": 1.1, "C2–C5": 1.54, "C5–H6": 1.1, "C5–H7": 1.1, "C5–H8": 1.1}, "bader_charge_e": 0.03, "bader_charges_e": {"Al1": 1.59, "C2": -0.68, "H3": -0.0, "H4": 0.01, "C5": 0.03, "H6": -0.0, "H7": -0.02, "H8": 0.01, "F9": -0.9}, "work_function_eV": {"clean": 4.89, "with_it": 4.79}, "d_band_centre_of_the_bonded_atoms_when_clean_eV": -1.53, "largest_move_of_a_slab_atom_Å": 0.37, "wavenumbers_cm-1": "60i 46 54 76 94 116 126 208 225 273 494 596 617 903 930 972 1159 1209 1364 1387 1448 1455 2926 2929 2966 2983 3008", "structure_Å": "Al1 0.00 0.00 1.80; C2 -0.25 0.08 3.74; H3 -0.26 1.14 4.05; H4 0.63 -0.38 4.22; C5 -1.54 -0.64 4.19; H6 -1.66 -0.60 5.28; H7 -2.44 -0.18 3.74; H8 -1.52 -1.70 3.89; F9 0.20 -2.75 2.05; Al(s) 1.87 -0.88 -0.09; Al(s) -1.62 1.55 -0.05; Ni(s) -0.75 -0.81 -0.23; Ni(s) 0.89 1.41 -0.07; Al(s) 0.11 -3.17 0.37"}}, "notes": ["In rev-vdW-DF2, r²SCAN+rVV10, optB88-vdW, RPBE the top lies below the reactants or the products, so the barrier is only the rise to the higher of those."], "run_times": ["a search for a fragment's poses with the learned potential PET-MAD (73 atoms): 568 s on 16 vCPUs (AMD EPYC).", "a search for a step's saddles with the learned potential PET-MAD (73 atoms): 1,086 s on 16 vCPUs (AMD EPYC).", "rev-vdW-DF2 search for a saddle and its ends in our DFT code, with the learned potential PET-MAD choosing the steps, 2 runs (73 atoms): 354 to 638 s each on 16 vCPUs (AMD EPYC).", "rev-vdW-DF2 relaxation of a slab in our DFT code (64 atoms): 23 s on 16 vCPUs (AMD EPYC).", "rev-vdW-DF2 single point on a slab in our DFT code, with a search for lower electronic states, 3 runs (64 to 73 atoms): 12 to 236 s each on 16 vCPUs (AMD EPYC).", "r²SCAN+rVV10 single point on a slab in our DFT code, with a search for lower electronic states, 2 runs (64 to 73 atoms): 68 to 187 s each on 16 vCPUs (AMD EPYC).", "optB88-vdW single point on a slab in our DFT code, with a search for lower electronic states, 2 runs (64 to 73 atoms): 25 to 48 s each on 16 vCPUs (AMD EPYC).", "RPBE single point on a slab in our DFT code, with a search for lower electronic states, 2 runs (64 to 73 atoms): 17 to 36 s each on 16 vCPUs (AMD EPYC).", "searches for saddles and their ends with a learned potential, and not DFT (73 atoms): 35 s on one shared H100.", "rev-vdW-DF2 force constants of an adsorbate by finite differences in our DFT code, 2 runs (73 atoms): 331 to 432 s each on 16 vCPUs (AMD EPYC)."]}